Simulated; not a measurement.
{"formula": "TiPdIn", "space_group": "P6_3/mmc", "property": "relaxed structure and formation energy", "method": {"name": "r²SCAN", "program": "dft", "known_error": "On alloys and other crystals with few anions or none in our tests, it missed measured formation enthalpies by 0.05 eV per atom and volumes by 1.5% on average. Its competing phases and elements may have used one too. Put on one zero, their energies agreed within 0.13 meV per atom in nine of ten, but about one magnetic run in fifty ended in another state."}, "notes": ["A learned potential took the relaxation's first steps, and DFT finished it. No distortion of lower symmetry was looked for, except any that an order of spins or orbitals brings, so the crystal may be unstable against one.", "The hull is built from a list of measured and predicted phases of these elements, in the same method. Most of those were relaxed by a learned potential and then loosely by DFT, which in a few left the potential's cell as it was.", "In our tests the cohesive energies of 22 transition metals missed by 0.4 eV per atom on average, and a compound carries its elements' errors in proportion.", "The states at the Fermi level are averaged over about 0.1 eV.", "Our list of phases has no other structure of this formula, so none was compared."], "caution": "Some of these results are doubtful; see the notes after them.", "values": {"formation_energy_eV_per_atom": -0.498, "energy_above_hull_meV_per_atom": 10, "cohesive_energy_eV_per_atom": 4.23, "band_gap_eV": 0.0, "states_at_fermi_level_per_eV_per_atom": 0.61, "unenhanced_sommerfeld_coefficient_mJ_per_K2_per_mol_of_atoms": 1.43, "density_g_per_cm3": 8.57, "volume_Å3_per_atom": 17.39, "magnetic_order": "antiferromagnetic", "kind_of_order_is_decided_in_this_method": true, "net_moment_μB_per_formula_unit": 0.0, "dimensions_of_bonding": 3, "is_polar": false, "nearest_neighbours_Å": {"Pd–In": 2.67, "Ti–Ti": 2.82}, "neighbours": {"Ti": "2 Ti at 2.82 Å, 6 Pd at 3.02 Å and 6 In at 3.02 Å", "Pd": "5 In (3 at 2.67 and 2 at 2.82 Å) and 6 Ti at 3.02 Å", "In": "5 Pd (3 at 2.67 and 2 at 2.82 Å) and 6 Ti at 3.02 Å"}, "shortest_distances_of_other_pairs_Å": {"Pd–Pd": 3.88, "In–In": 3.88}, "lowest_mixture_of_other_formulas": [{"formula": "Ti3Pd2In3", "space_group": "P-62m", "share_of_atoms": 0.667, "formation_energy_eV_per_atom": -0.451, "structure_is_from": "OQMD"}, {"formula": "Pd2TiIn", "space_group": "Fm-3m", "share_of_atoms": 0.333, "formation_energy_eV_per_atom": -0.619, "structure_is_from": "the Materials Project"}], "energy_above_that_mixture_meV_per_atom": 10}, "structure": {"cell": {"a": 4.621, "c": 5.642}, "sites": [["Ti", "2a", 0, 0, 0], ["Pd", "2c", "1/3", "2/3", 0.25], ["In", "2d", "1/3", "2/3", 0.75]], "relaxed_in": "r²SCAN", "before_relaxation": {"source": "a calculated one from the Alexandria database", "space_group": "P6_3/mmc", "cell": {"a": 4.678, "c": 5.563}, "sites": [["Ti", "2a", 0, 0, 0], ["Pd", "2c", "1/3", "2/3", 0.25], ["In", "2d", "1/3", "2/3", 0.75]]}}, "notes_on_the_results": {"notes": ["The formation energy is relative to ω-Ti (lower in r²SCAN than its usual form), fcc Pd (ferromagnetic in r²SCAN, unlike the real metal; the moments lower it by about 10 meV per atom) and tetragonal In.", "The relaxed crystal is itself among the listed phases, one built by analogy with a form of TiPdGa.", "Only some starts reach its moments, and DFT often gives such a metal moments that the real one lacks, so this one's may not be real.", "In its magnetic order, a distortion shifts atoms by up to 0.03 Å, which is averaged out in the structure that is given."]}, "run_times": {"relaxation_and_ground_state": ["The learned potential PET-MAD, first guess at the structure, which DFT may not use (6 atoms): 14 s on 4 vCPUs (AMD EPYC).", "r²SCAN single point, 23 runs: from 6 s (6 atoms, 567 k-points, light settings) to 37 s (12 atoms, 324 k-points, spin-polarised, light settings) on 4 vCPUs (AMD EPYC), summing to 5.3 min.", "r²SCAN single point, 13 runs: from 13 s (12 atoms, 350 k-points, spin-polarised, light settings) to 2.9 min (24 atoms, 432 k-points, spin-polarised) on 16 vCPUs (AMD EPYC), summing to 8.6 min.", "r²SCAN relaxation, 12 runs: from 8 s (6 atoms, 1,089 k-points, 4 steps) to 96 s (24 atoms, 96 k-points, spin-polarised, 7 steps) on 16 vCPUs (AMD EPYC), summing to 6.2 min.", "r²SCAN single point, 2 runs (spin-polarised, light settings): 41 s (12 atoms, 432 k-points) and 2.1 min (24 atoms, 288 k-points) on 16 vCPUs (AMD EPYC).", "r²SCAN single point (12 atoms, 324 k-points, spin-polarised, light settings): 1.7 min on 4 vCPUs (AMD EPYC).", "r²SCAN single point with band energies (24 atoms, 432 k-points, bands at 102 k-points, spin-polarised): 4.5 min on 16 vCPUs (AMD EPYC).", "Together these used 6.3 vCPU-hours."]}}